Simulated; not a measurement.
{"formula": "Y2RhAl8", "space_group": "P4/mmm", "property": "optical response and colour of a metal", "method": {"name": "r²SCAN", "program": "dft", "known_error": "In our tests on 21 metals, its reflectance near 633 nm missed the measured one by 4 percentage points in the median, but by 19 to 28 in copper, TiN and AuAl₂, and in an earlier test by 38 in VN."}, "notes": ["The spectrum is that of independent particles, without local fields or spin–orbit coupling. The free electrons' damping isn't calculated, but taken as 0.1 eV. The transitions between bands are smeared by 0.1 eV, and their lifetimes, which would smooth peaks and dips, are left out.", "A reflectance is a flat surface's at normal incidence, and the colour is that of its mirror reflection in daylight. They and ε are means over polarisations. The film is free-standing and has that mean ε, and the sunlight is AM1.5G. The sphere is far smaller than the wavelength, and a value for a range is a mean over photon energy. The dip is the lowest clear local minimum from 390 to 750 nm, and its place is only rough.", "The lowest plasmon is taken as the first energy at which ε₁ rises through zero with an ε₂ under 2, or under 5 if that zero is sharp. The strongest peak of energy loss can lie far higher. Over 8 eV ε₁ often grazes zero, so the plasmon can be many eV wide, and another zero could have counted. Its energy hasn't been tested against measurement."], "values": {"unscreened_plasma_energy_of_free_electrons_eV": 4.75, "least_unscreened_plasma_energy_over_polarisations_eV": 3.27, "polarisation_of_plasmon_and_onset": "across c", "lowest_plasmon_eV": 15.65, "interband_onset_eV": null, "reflectance_percent": {"450 nm": 60, "550 nm": 56, "633 nm": 54, "650 nm": 54}, "permittivity_at_633_nm": {"ε1": 3.6, "ε2": 25}, "dip_in_reflectance": {"wavelength_nm": 720, "reflectance_percent": 54}, "interband_ε2": {"0.5 eV": 27, "0.75 eV": 21, "1 eV": 22, "1.25 eV": 31, "1.5 eV": 26, "2 eV": 24, "3 eV": 17, "5 eV": 10}, "colour_CIELAB": {"L*": 79, "a*": 1, "b*": -4, "C*": 4}, "sunlight_absorbed_by_an_opaque_piece_percent": 42, "daylight_through_a_10_nm_film_percent": 19, "width_of_hyperbolic_range_eV": 0.0, "absorption_of_a_small_sphere_in_water_um2_per_um3": {"400 to 700 nm": 12, "700 to 1350 nm": 5.1}, "mean_interband_ε2_from_800_to_2500_nm": 25}, "structure": {"cell": {"a": 4.259, "c": 11.156}, "sites": [["Y", "2g", 0, 0, 0.3097], ["Rh", "1a", 0, 0, 0], ["Al", "2e", 0, 0.5, 0.5], ["Al", "2h", 0.5, 0.5, 0.3049], ["Al", "4i", 0, 0.5, 0.1207]], "relaxed_in": "r²SCAN", "starting_structure": "a calculated one from the Alexandria database"}, "ground_state": {"method": "r²SCAN", "program": "dft", "energy_above_hull_meV_per_atom": 24, "magnetic_order": "none"}, "notes_on_the_results": {"notes": ["The free electrons' plasma energy is 4.75 eV (5.3 across c and 3.3 along c). The plasmon is given for light polarised across c, where the crystal conducts best. That polarisation's ε₁ first rises through zero at 1.04 eV, but with an ε₂ of 24 that is too damped to count as a plasmon. The lowest zero that is sharp, or has little loss, is the plasmon at 15.65 eV.", "Up to 8 eV, the mean ε₂ of the transitions between bands has a local peak of 31 at 1.3 eV. For light polarised across c, the ε₂ of the transitions between bands is already over 1 at 0.3 eV, the lowest energy that is looked at, so no onset is given. A clear window, in which it stays under 1 just above the plasmon, is looked for only where the plasmon lies under 5 eV.", "At 633 nm, by axis, ε is 3.0 + 28i across c and 4.6 + 17i along c. Depending on the polarisation, it reflects 58% across c and 47% along c, a contrast of 10 points by the unrounded values.", "The absorption of a small sphere of it in water has no strong, clear peak between 0.5 and 5 eV, but rises to 54 μm² per μm³ by 5 eV. The sphere's plasmon needs ε₁ near −3.5 and a small ε₂.", "From 2.05 eV to 2.63 eV, ε₁ is negative for one polarisation and positive for another, and that is the widest of several such stretches. But to count as hyperbolic it has to be larger in size than ε₂ in both, and no such range is 0.05 eV wide. Within that stretch it comes nearest at 2.24 eV, where ε is −3.2 + 23i across c and 10 + 21i along c."]}, "run_times": {"this_property": ["r²SCAN single point with independent-particle optics (11 atoms, 294 k-points, 75 empty bands): 9.2 min on 4 vCPUs (AMD EPYC)."]}}